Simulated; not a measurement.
{"property": "XPS core-level shifts at a defect", "host": "Hf₀.₅Zr₀.₅O₂ in hafnia's polar orthorhombic form, with Hf and Zr in alternate (001) planes", "formula": "HfZrO4", "space_group": "Pc", "defect": "C on a site of O next to an interstitial H", "symbol": "C_O–H_i(-3)", "charge": -3, "series": ["Core-level shifts of C in Hf₀.₅Zr₀.₅O₂ in hafnia's polar orthorhombic form, with Hf and Zr in alternate (001) planes", "Core-level shifts of the host's atoms around a guest on a site of O next to an interstitial H in Hf₀.₅Zr₀.₅O₂ in hafnia's polar orthorhombic form, with Hf and Zr in alternate (001) planes"], "method": "Every value is calculated by DFT, and not measured, in the plane-wave PAW program VASP 6.6.1. The cell has 144 sites, on a lattice from r²SCAN in our DFT code, with one mean-value k-point, a cutoff of 410 eV and the PAW files C, H, Hf_sv_GW, O and Zr_sv. The start is the lowest state of this charge in an earlier search of many sites, shapes and spins, in r²SCAN and HSE06. Its relaxation is in the meta-GGA r²SCAN, as a closed shell. That state's bonds, charges and core levels are used to choose at most three atoms, within 5.5 Å of the defect. On that structure, r²SCAN, the screened hybrid HSE06 and the GGA PBEsol give each one's binding energy as the difference of two total energies (ΔSCF), without and with a whole core hole. Its electron leaves the cell, the valence electrons relax, and the atoms and the other core electrons are held. The hole has no spin, and there is no spin–orbit coupling. Such an energy holds a constant of the PAW file, so only its shift is given, from a reference in the same supercell. Our own code aligns each cell with the perfect one by its far atoms' core levels, and takes out the potential of a charged defect's images, as Kumagai and Oba's point charges (Phys. Rev. B 89, 195205) in the crystal's calculated static permittivity. Bader charges are from critic2, with the smooth valence density summed in the whole density's basins, so they can differ from all-electron ones. The warm-ups start from neutral atoms' density, which in a charged cell draws a harmless warning from VASP's mixer (BRMIX).", "definitions": "A positive shift is to a higher binding energy. It's that between two peaks of one sample, with one Fermi level, in the limit of few defects. A defect that moves the Fermi level also moves all the peaks together, which isn't counted. A charged defect's own potential is counted, with no screening by free carriers or by a nearby defect of the other sign. The initial-state part is from the Kohn–Sham core level in the ground state, and the screening part is the rest, which is negative where the electrons screen the hole better than at the reference. The final state is the one that an SCF with a closed shell reached, and there are no satellites, widths or intensities. Few atoms lie beside a dilute defect, so a shift doesn't show that its peak could be seen. A small v is a vacancy.", "lab_check": "This method missed its lab check, whose mark was a mean miss of 25%. On 36 shifts of a host's atom with one or two known bonds changed, r²SCAN's mean miss was 0.63 eV, or 56% of the measured shifts' mean size (59% in HSE06 and 52% in PBEsol). Of the 34 that were measured at 0.3 eV or more, it gave 33 the right sign and 1 almost no shift, but it gave the smaller shift of Si–H in silicon the wrong sign. All are lines of O, C, Si, Ge or As, so no metal's line was checked, and none was measured at a lone defect in a bulk crystal. They are of the same bond at a surface, at an interface or in a film, where its strain, screening and charge differ. Our shift was too large in 13 of the 14 where our defect was charged (mostly O–H), and too small in 15 of the 22 where it was neutral. On 6 shifts between two forms of a guest, mostly in heavily doped or implanted samples, r²SCAN's mean miss was 2.55 eV (89%), with every sign right. Most of that miss is from two shifts in SiO₂ between forms of opposite charge, which it made about 2.5 times too large.", "known_error": "In our tests in r²SCAN, a cell about twice as large moved 35 shifts at 16 charged defects by a mean 0.02 eV (1.5% of their mean size) and at most 0.08, and 12 shifts at 6 neutral ones by a mean 0.04 eV (6%) and at most 0.15, at a deep defect in silicon. A cutoff of 600 eV with harder PAW files for the light elements moved 20 shifts by a mean 0.01 eV (0.7%). Like atoms' core levels in the perfect cells differ by up to 0.04 eV, and mostly by under 0.01, so a shift of under 0.1 eV means little. Searching 61 defects again, with three times the random moves, found a lower state at 7 of their 183 stable charges (4%).", "notes": ["H has no core level.", "In our tests on a few gas molecules, this PAW file for Hf, with its frozen core, made Hf 4f shifts from the HfO₂ molecule's line about 0.3 eV (19%) larger than all-electron ΔSCF's in PySCF."], "lines": [{"line": "C 1s", "atom": "C2", "which": "the defect's own C", "neighbours_in_r²SCAN": "2 Zr at 2.09 to 2.12 Å, 2 Hf at 2.10 to 2.15 Å and 3 O at 2.67 to 2.71 Å", "Bader_charge_in_r²SCAN_e": -1.79, "against": "the line of C_O(-2) in the same crystal", "shift_eV": {"r²SCAN": -0.01, "HSE06": -0.01, "PBEsol": -0.02}, "agreement_between_methods": "The three methods agree that it's within 0.1 eV of zero. They span 0.01 eV.", "parts_in_r²SCAN_eV": {"initial_state": -0.01, "screening": 0.0}, "alignment_and_images_included_in_r²SCAN_eV": -0.1, "reference_sites_in_r²SCAN": [{"neighbours": "2 Hf at 2.09 to 2.15 Å, 2 Zr at 2.10 to 2.13 Å and 3 O at 2.63 to 2.64 Å", "Bader_charge_e": -1.77}]}, {"line": "Hf 4f", "atom": "Hf4", "which": "the Hf whose bonds the defect changes most, or one of several such, which is on or near a site of its own, 2.0 Å from the nearest part of the defect", "neighbours_in_r²SCAN": "1 H at 2.03 Å, 1 C at 2.10 Å and 6 O at 2.11 to 2.50 Å", "Bader_charge_in_r²SCAN_e": 2.44, "against": "the line of Hf in the perfect crystal", "shift_eV": {"r²SCAN": -1.47, "HSE06": -1.52, "PBEsol": -1.37}, "agreement_between_methods": "The three methods agree on the sign. They span 0.15 eV, or 10% of their mean size.", "parts_in_r²SCAN_eV": {"initial_state": -1.04, "screening": -0.43}, "alignment_and_images_included_in_r²SCAN_eV": -0.36, "reference_sites_in_r²SCAN": [{"neighbours": "7 O at 2.04 to 2.25 Å", "Bader_charge_e": 2.66}]}, {"line": "O 1s", "atom": "O8", "which": "the O whose bonds the defect changes most, or one of several such, which is on or near a site of its own, 2.2 Å from the nearest part of the defect", "neighbours_in_r²SCAN": "2 Hf at 2.05 to 2.30 Å, 2 Zr at 2.18 to 2.35 Å and 3 O at 2.47 to 2.52 Å", "Bader_charge_in_r²SCAN_e": -1.33, "against": "the line of O on the same kind of site in the perfect crystal", "shift_eV": {"r²SCAN": -0.57, "HSE06": -0.57, "PBEsol": -0.49}, "shift_from_the_mean_line_of_all_its_sites_eV": {"r²SCAN": -0.79, "HSE06": -0.81, "PBEsol": -0.72}, "agreement_between_methods": "The three methods agree on the sign. They span 0.08 eV, or 15% of their mean size.", "parts_in_r²SCAN_eV": {"initial_state": -0.42, "screening": -0.15}, "alignment_and_images_included_in_r²SCAN_eV": -0.36, "reference_sites_in_r²SCAN": [{"share": 0.25, "neighbours": "2 Hf at 2.12 to 2.24 Å and 2 Zr at 2.15 to 2.26 Å", "Bader_charge_e": -1.34, "shift_from_the_mean_eV": 0.21}, {"share": 0.25, "neighbours": "2 Hf at 2.13 to 2.25 Å and 2 Zr at 2.13 to 2.26 Å", "Bader_charge_e": -1.34, "shift_from_the_mean_eV": 0.23}, {"is_this_atom's": true, "share": 0.25, "neighbours": "2 Hf at 2.04 to 2.13 Å and 1 Zr at 2.17 Å", "Bader_charge_e": -1.32, "shift_from_the_mean_eV": -0.22}, {"share": 0.25, "neighbours": "2 Zr at 2.04 to 2.16 Å and 1 Hf at 2.13 Å", "Bader_charge_e": -1.32, "shift_from_the_mean_eV": -0.22}]}], "structure_in_r²SCAN": {"shape": "One H lies between the sites, with 1 Zr at 1.97 Å, 1 Hf at 2.03 Å and 5 O at 2.16 to 2.36 Å. One C lies on a 4-fold site of O, with 2 Zr at 2.09 to 2.12 Å, 2 Hf at 2.10 to 2.15 Å, 1 H at 2.62 Å and 3 O at 2.67 to 2.71 Å. Those two atoms are 2.62 Å apart. Of the host's other atoms, these have drawn together: Zr–O from 3.23 to 2.35 Å. The site of O that holds C is of kind 2 of 4, which has 2 Hf at 2.13 to 2.25 Å and 2 Zr at 2.13 to 2.26 Å in the perfect crystal.", "largest_force_eV_per_Å": 0.03, "triplet_above_the_closed_shell_at_this_structure_and_k_point_eV": 3.05, "nearest_and_most_shifted_atoms": {"columns": "atom, x, y and z (Å from the defect's middle), Bader charge (e), and initial-state shift (eV; C 1s, Hf 4f, O 1s and Zr 3d) from its own site in the perfect crystal, or for one of the defect's own atoms from its reference", "rows": ["H1 0.501 -0.812 0.898 -0.53 –", "C2 -0.501 0.812 -0.898 -1.79 -0.01", "Zr3 0.654 -0.508 2.840 +2.58 -0.68", "Hf4 -1.452 -0.512 0.425 +2.44 -1.04", "Zr5 -1.897 1.777 -2.124 +2.50 -1.19", "Zr6 0.606 -0.439 -2.199 +2.50 -1.15", "Hf7 0.989 1.759 0.328 +2.52 -0.88", "O8 -0.156 -1.946 -0.820 -1.33 -0.42", "O9 -0.423 1.028 1.761 -1.32 -0.63", "O10 1.517 -2.306 2.274 -1.32 -0.35", "O11 -1.168 -1.478 2.332 -1.32 -0.32", "O12 2.303 0.523 1.632 -1.34 -0.35", "Hf13 0.987 -3.138 0.386 +2.63 -0.14", "O14 -0.386 0.864 -3.568 -1.34 -0.41", "O15 2.181 0.417 -0.924 -1.35 -0.53", "O16 -3.288 0.531 -0.921 -1.32 -0.58", "O17 -1.078 -1.545 -3.131 -1.31 -0.58", "O18 1.594 -2.215 -2.956 -1.33 -0.66"]}, "references": {"C_O(-2)": "One C lies on a 4-fold site of O, with 2 Hf at 2.09 to 2.15 Å, 2 Zr at 2.10 to 2.13 Å and 3 O at 2.63 to 2.64 Å. The site of O that holds C is of kind 1 of 4, which has 2 Hf at 2.12 to 2.24 Å and 2 Zr at 2.15 to 2.26 Å in the perfect crystal."}, "primitive_cell_Å": ["0.0000 5.0511 0.0000", "-0.0077 0.0000 5.0781", "5.2654 0.0000 -0.0080"], "supercell_matrix": [[-2, 1, -1], [1, -2, -1], [-1, -2, 1]], "nearest_image_Å": 12.5}, "run_times": ["r²SCAN relaxation in VASP, with core levels and a triplet's single point, 2 runs (144 to 145 atoms): 833 to 993 s each on 16 vCPUs (AMD EPYC).", "r²SCAN relaxation of the perfect cell in VASP, with core levels (144 atoms): 748 s on 16 vCPUs (AMD EPYC).", "r²SCAN single point in VASP, and its Bader charges in critic2, 3 runs (144 to 145 atoms): 190 to 341 s each on 16 vCPUs (AMD EPYC, Intel Xeon).", "r²SCAN single points without a core hole and with each, in VASP, from a semilocal warm-up, 4 runs (144 to 145 atoms): 438 to 1,071 s each on 16 vCPUs (AMD EPYC).", "HSE06 single point without a core hole, in VASP, from a semilocal warm-up, 3 runs (144 to 145 atoms): 1,276 to 1,379 s each on 16 vCPUs (AMD EPYC).", "HSE06 single point with a core hole, in VASP, from a semilocal warm-up, 9 runs (144 to 145 atoms): 953 to 1,742 s each on 16 vCPUs (AMD EPYC, Intel Xeon).", "PBEsol single points without a core hole and with each, in VASP, from a semilocal warm-up, 4 runs (144 to 145 atoms): 208 to 828 s each on 16 vCPUs (AMD EPYC).", "PBEsol single point without a core hole, in VASP, from a semilocal warm-up (144 atoms): 122 s on 16 vCPUs (AMD EPYC)."]}